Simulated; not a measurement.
{"property": "hyperfine couplings of a paramagnetic defect, as ESR and ENDOR would see them", "host": "bixbyite In₂O₃", "formula": "In2O3", "defect": "C on a site of O", "symbol": "C_O", "charge": 3, "spin_S": "1/2", "method": "Every coupling is calculated by DFT, and not measured, in the plane-wave PAW program VASP 6.6.1 (a patched build), with the tensors as in Szász, Hornos, Marsman and Gali (Phys. Rev. B 88, 075202). Each is under its method's name: the screened hybrid HSE06; DD-PBE0, an unscreened hybrid with a share of 1/ε∞ = 0.232 of exact exchange (with ε∞ from r²SCAN in our DFT code); the meta-GGA r²SCAN; or the GGA PBEsol. With less exact exchange a trapped carrier tends to spread further. The cell has 160 sites, on r²SCAN's lattice from our DFT code, with one mean-value k-point, a cutoff of 400 eV and the PAW files C, In_d and O. The starting structure and the spin came from an earlier search over sites, shapes and spins, in r²SCAN and HSE06 in our DFT code. Further HSE06 relaxations in that program led to a lower state, which is the one used here. HSE06 relaxed it at that spin, aiming at forces under 0.05 eV/Å. Each method was then made self-consistent at that one structure and spin, from HSE06's orbitals. To show the one k-point's error, which is probably smaller in the hybrids, PBEsol was also run on a 2×2×2 Monkhorst–Pack mesh. The contact term includes VASP's perturbative term for the core's polarisation at C and O, which VASP finds with a GGA's potential in every method. It leaves out the frozen core's polarisation at In. The calculation is scalar-relativistic, with no spin–orbit coupling, and so has no g shift and no orbital term. It has no vibrations either. Nuclear spins, moments and abundances are from EasySpin's table, after Stone (IAEA INDC(NDS)-0658 and 0650).", "lab_check": "For nuclei other than transition-metal guests' own, the method passed its check against 73 measured couplings of 45 centres: HSE06's median error in a coupling's size was 7%, with 65 within 30%. DD-PBE0's was 7%, r²SCAN's 10% and PBEsol's 19%. HSE06's median error in 16 measured quadrupole couplings' sizes was 8%, and 58 of 71 centres had the point group of their source's model. Signs weren't checked, and many of the measured values were read from abstracts or from others' tables. Another 8 measured centres have no finished calculation.", "known_error": "In tests in HSE06 on a few centres, the largest coupling of the atom with the most spin changed by up to 7% in a cell twice as large (5 centres, in SiC, AlN, Si₃N₄ and HfO₂), by up to 3% with a higher cutoff and finer grids (9 centres), and by under 1% when relaxed further (10). In the first two of those tests, weaker couplings changed by up to 11% and 6%. All of those were at the Γ point. For five more centres in smaller cells of InGaZnO₄, In₂O₃ and ZnO, three of them at a mean-value point, the higher cutoff and finer grids changed none by over 4%. In narrower gaps the spin reaches further, and the errors are larger: for Se⁺ in Si, in PBEsol, 512 sites on a mesh changed the nearest Si's coupling by about 20%, and a weaker one by over a factor of two. Each PAW file was tested on a few small radicals or free ions, against all-electron X2C in PySCF in the same functional, with the coupling's operator by our own code. Each isotope below has VASP's error in a for the worst test with s-like spin, and for the worst with pure p or d spin, whose a comes from polarisation alone, where there was such a test. Those errors are percentages of the all-electron HSE06 value, and a positive one lies on the side away from zero. With p or d spin, much of r²SCAN's and PBEsol's difference from HSE06 in a is this error in the core's treatment, so b and the atoms' spins compare the functionals more fairly. The field gradients weren't tested in that way. Quadrupole couplings of B, Zn, Ga, Ge and In may be somewhat off. Searching 61 defects again, with three times the random moves, found a lower state at 7 of their 183 stable charges (4%).", "definitions": "Couplings are for H = S·A·I, with the state's whole spin S, and include the sign of the isotope's magnetic moment. The isotropic part a is the contact term. The axial part b is half of the dipolar principal value of largest size, so an axial tensor has a + 2b along its axis and a − b across it. At g = 2, 28.0 MHz splits a line by 1 mT. Vzz is the electric field gradient's principal value of largest size, and η is |Vxx − Vyy|/|Vzz|. In the methods other than HSE06, b and Vzz are from the principal values whose axes lie nearest to HSE06's. An atom's spin is the net spin, in electrons, of all the space that is nearer to it than to any other atom, so a vacancy's is shared among its neighbours. The parts by angular momentum are those within its PAW sphere, which misses much of a diffuse orbital and can take in some of a neighbour's. Places are in Å from the defect's middle. They and the axes are in the Cartesian frame of the primitive cell below. A small v is a vacancy.", "notes": ["In the search this charge was never the lowest, at any Fermi level in the gap, so it would be seen only out of equilibrium, as after light or irradiation.", "In PBEsol on the mesh a level is partly filled, or a filled one lies above an empty one, so there the state isn't a gapped ground state at this spin."], "structure_in_HSE06": {"in_words": "One O lies between the sites, with 1 C at 1.36 Å, 3 In at 2.14 to 2.70 Å and 2 O at 2.21 to 2.66 Å. One C lies between the sites, with 2 O at 1.36 to 1.37 Å and 1 In at 2.21 Å. A 4-fold site of O is empty, 2.21 Å from the O and 1.45 Å from the C. A 4-fold site of O is empty, 1.27 Å from the O and 2.60 Å from the C. The two empty sites are 3.30 Å apart. Those two atoms are 1.36 Å apart. A host's atom between the sites, with an empty site beside it, has sometimes just swung aside, with its bonds whole.", "atoms_as_element_x_y_z_spin": ["O 0.07 -0.52 0.25 0.11", "C -0.73 0.19 -0.59 0.50", "O -1.88 -0.54 -0.80 0.12", "In 1.90 0.57 0.46 0.00", "In -0.96 2.66 0.38 0.05", "In -0.82 0.24 -2.80 0.07", "In -0.98 -2.46 0.42 0.00", "In -0.97 0.25 2.62 0.00", "In 1.41 2.85 -2.26 0.00", "In 1.45 -2.51 3.09 0.00", "O 0.19 -0.96 3.88 0.00", "O 0.52 3.89 -0.62 0.01", "O 0.51 1.64 1.75 0.02", "O 2.74 1.75 -1.06 0.00", "O 0.14 -3.62 1.75 0.00", "O 0.64 1.46 -3.70 0.02", "O -2.20 -1.36 1.80 0.00", "O -2.39 1.41 1.45 0.03", "O 2.82 -1.00 -0.53 0.00", "In -3.58 -0.07 0.49 0.01"]}, "spin_on_all_atoms_by_element": {"HSE06": {"C": 0.5, "In": 0.14, "O": 0.35}, "DD-PBE0": {"C": 0.5, "In": 0.14, "O": 0.36}, "r²SCAN": {"C": 0.5, "In": 0.14, "O": 0.36}, "PBEsol": {"C": 0.35, "In": 0.21, "O": 0.45}, "PBEsol on the mesh": {"C": 0.33, "In": 0.23, "O": 0.45}}, "isotopes": {"¹³C": {"I": "1/2", "γ/2π_MHz/T": 10.708, "natural_abundance_percent": 1.07, "tests_on_radicals": {"with s-like spin": {"all_electron_a_in_HSE06_MHz": 288, "VASP's_error_percent": {"HSE06": 1, "r²SCAN": 9, "PBEsol": 5}}, "with pure p spin": {"all_electron_a_in_HSE06_MHz": 83.2, "VASP's_error_percent": {"HSE06": 5, "r²SCAN": 40, "PBEsol": 19}}, "VASP's_error_in_b_in_HSE06_percent": 3}}, "¹⁷O": {"I": "5/2", "γ/2π_MHz/T": -5.774, "Q_barn": -0.0256, "natural_abundance_percent": 0.038, "tests_on_radicals": {"with s-like spin": {"all_electron_a_in_HSE06_MHz": -275, "VASP's_error_percent": {"HSE06": 3, "r²SCAN": 15, "PBEsol": 6}}, "with pure p spin": {"all_electron_a_in_HSE06_MHz": -58.8, "VASP's_error_percent": {"HSE06": 5, "r²SCAN": 69, "PBEsol": 19}}, "VASP's_error_in_b_in_HSE06_percent": 2}}, "¹¹⁵In": {"I": "9/2", "γ/2π_MHz/T": 9.386, "Q_barn": 0.77, "natural_abundance_percent": 95.71, "tests_on_radicals": {"with s-like spin": {"all_electron_a_in_HSE06_MHz": 3007, "VASP's_error_percent": {"HSE06": -3, "r²SCAN": 0, "PBEsol": 1}}, "with pure p spin": {"all_electron_a_in_HSE06_MHz": -489, "VASP's_error_percent": {"HSE06": -3, "r²SCAN": 2, "PBEsol": -2}}, "VASP's_error_in_b_in_HSE06_percent": 0}}}, "about_the_shells": "No symmetry was imposed on the runs. The approximate point group has those of the crystal's operations that keep the nearby atoms within 0.07 Å (0.2 Å in a flexible network, if its bonds match), and the main spins and their couplings within 15%, in HSE06 or on a mesh if one was run. Spins and tensors are averaged over it, since the supercell and its k-point often have less symmetry than the defect. Where they split like nuclei by more than that, the group found is too low. A shell is the nuclei of one element that lie about as far from the defect's middle and whose principal values match within about 5% of the largest, by symmetry or by chance. Its values are their mean, and its place, neighbours and axis are those of one of them. Only the defect's own atoms, those with the most spin and the most strongly coupled are given, and none that lies nearly as close to the defect's image in the next cell. The values are for one frozen structure, whose spin can be gathered on fewer atoms than ESR finds. A real centre that hops or tunnels between like distortions shows their average, and one on another of the host's sites may differ.", "approximate_point_group": "C1", "shells": [{"nucleus": "¹³C", "count": 1, "role": "the defect's own and the one with the most spin in HSE06", "place_Å": "-0.73 0.19 -0.59", "neighbours": "2 O at 1.36 to 1.37 Å and 1 In at 2.21 Å", "spin_on_each_atom": {"HSE06": 0.5, "DD-PBE0": 0.497, "r²SCAN": 0.497, "PBEsol": 0.348, "PBEsol on the mesh": 0.328}, "spin_in_its_sphere_in_HSE06": {"s": 0.018, "p": 0.259}, "isotropic_a_MHz": {"HSE06": 65.7, "DD-PBE0": 64.2, "r²SCAN": 113, "PBEsol": 41.8, "PBEsol on the mesh": 44.2}, "core's_part_of_a_in_HSE06_MHz": -58.9, "axial_b_MHz": {"HSE06": 52.3, "DD-PBE0": 52.0, "r²SCAN": 54.4, "PBEsol": 35.4, "PBEsol on the mesh": 32.9}, "principal_values_in_HSE06_MHz": [170, 14.3, 12.5], "axis_of_b_in_HSE06": "-0.39 0.54 0.74"}, {"nucleus": "¹⁷O", "count": 1, "role": "the defect's own", "place_Å": "0.07 -0.52 0.25", "from_the_nearest_atom_with_the_most_spin_Å": 1.36, "neighbours": "1 C at 1.36 Å and 2 In at 2.14 to 2.22 Å", "spin_on_each_atom": {"HSE06": 0.112, "DD-PBE0": 0.113, "r²SCAN": 0.111, "PBEsol": 0.094, "PBEsol on the mesh": 0.087}, "spin_in_its_sphere_in_HSE06": {"s": 0.002, "p": 0.086}, "isotropic_a_MHz": {"HSE06": -12.1, "DD-PBE0": -11.5, "r²SCAN": -20.4, "PBEsol": -6.24, "PBEsol on the mesh": -5.59}, "core's_part_of_a_in_HSE06_MHz": 16.2, "axial_b_MHz": {"HSE06": -20.2, "DD-PBE0": -20.2, "r²SCAN": -19.4, "PBEsol": -16.0, "PBEsol on the mesh": -14.3}, "principal_values_in_HSE06_MHz": [-52.5, 8.46, 7.57], "axis_of_b_in_HSE06": "-0.42 0.53 0.73", "quadrupole_coupling_eQVzz/h_MHz": {"HSE06": -6.76, "DD-PBE0": -6.75, "r²SCAN": -6.79, "PBEsol": -6.06, "PBEsol on the mesh": -5.94}, "η_in_HSE06": 0.41}, {"nucleus": "¹¹⁵In", "count": 1, "place_Å": "-0.82 0.24 -2.80", "from_the_nearest_atom_with_the_most_spin_Å": 2.21, "neighbours": "5 O at 2.11 to 2.39 Å and 1 C at 2.21 Å", "spin_on_each_atom": {"HSE06": 0.073, "DD-PBE0": 0.073, "r²SCAN": 0.07, "PBEsol": 0.061, "PBEsol on the mesh": 0.054}, "spin_in_its_sphere_in_HSE06": {"s": 0.036, "p": 0.039, "d": 0.01}, "isotropic_a_MHz": {"HSE06": 996, "DD-PBE0": 993, "r²SCAN": 1006, "PBEsol": 849, "PBEsol on the mesh": 789}, "axial_b_MHz": {"HSE06": 47.4, "DD-PBE0": 47.3, "r²SCAN": 45.2, "PBEsol": 38.0, "PBEsol on the mesh": 32.4}, "principal_values_in_HSE06_MHz": [1091, 950, 948], "axis_of_b_in_HSE06": "0.32 -0.04 0.95", "quadrupole_coupling_eQVzz/h_MHz": {"HSE06": -91.6, "DD-PBE0": -91.5, "r²SCAN": -92.7, "PBEsol": -95.4, "PBEsol on the mesh": -94.1}, "η_in_HSE06": 0.84}, {"nucleus": "¹¹⁵In", "count": 1, "place_Å": "-0.96 2.66 0.38", "from_the_nearest_atom_with_the_most_spin_Å": 2.66, "neighbours": "5 O at 2.15 to 2.25 Å", "spin_on_each_atom": {"HSE06": 0.054, "DD-PBE0": 0.054, "r²SCAN": 0.053, "PBEsol": 0.047, "PBEsol on the mesh": 0.044}, "spin_in_its_sphere_in_HSE06": {"s": 0.018, "p": 0.019, "d": 0.008}, "isotropic_a_MHz": {"HSE06": 487, "DD-PBE0": 491, "r²SCAN": 538, "PBEsol": 617, "PBEsol on the mesh": 533}, "axial_b_MHz": {"HSE06": 25.9, "DD-PBE0": 26.0, "r²SCAN": 24.2, "PBEsol": 18.2, "PBEsol on the mesh": 17.7}, "principal_values_in_HSE06_MHz": [539, 462, 460], "axis_of_b_in_HSE06": "-0.12 0.86 0.49", "quadrupole_coupling_eQVzz/h_MHz": {"HSE06": 136, "DD-PBE0": 135, "r²SCAN": 127, "PBEsol": 140, "PBEsol on the mesh": 139}, "η_in_HSE06": 0.71}, {"nucleus": "¹¹⁵In", "count": 1, "caution": "Some of these results are doubtful; see the notes after them.", "place_Å": "-3.58 -0.07 0.49", "from_the_nearest_atom_with_the_most_spin_Å": 3.06, "neighbours": "6 O at 2.10 to 2.30 Å", "spin_on_each_atom": {"HSE06": 0.01, "DD-PBE0": 0.01, "r²SCAN": 0.01, "PBEsol": 0.008, "PBEsol on the mesh": 0.01}, "spin_in_its_sphere_in_HSE06": {"s": 0.004, "p": 0.007, "d": 0.003}, "isotropic_a_MHz": {"HSE06": 121, "DD-PBE0": 122, "r²SCAN": 139, "PBEsol": 45.6, "PBEsol on the mesh": 131}, "axial_b_MHz": {"HSE06": 9.29, "DD-PBE0": 9.38, "r²SCAN": 9.28, "PBEsol": 8.19, "PBEsol on the mesh": 7.51}, "principal_values_in_HSE06_MHz": [140, 113, 111], "axis_of_b_in_HSE06": "0.72 -0.36 -0.59", "quadrupole_coupling_eQVzz/h_MHz": {"HSE06": 136, "DD-PBE0": 136, "r²SCAN": 129, "PBEsol": 141, "PBEsol on the mesh": 145}, "η_in_HSE06": 0.25, "notes_on_the_results": {"caution": ["Between the one k-point and the mesh, PBEsol differs by over a third in this shell's largest hyperfine coupling, so every method is rough there."]}}, {"nucleus": "¹⁷O", "count": 1, "place_Å": "-1.88 -0.54 -0.80", "from_the_nearest_atom_with_the_most_spin_Å": 1.37, "neighbours": "1 C at 1.37 Å and 3 In at 2.18 to 2.45 Å", "spin_on_each_atom": {"HSE06": 0.119, "DD-PBE0": 0.119, "r²SCAN": 0.116, "PBEsol": 0.101, "PBEsol on the mesh": 0.091}, "spin_in_its_sphere_in_HSE06": {"s": 0.002, "p": 0.09}, "isotropic_a_MHz": {"HSE06": -16.0, "DD-PBE0": -15.3, "r²SCAN": -24.8, "PBEsol": -4.52, "PBEsol on the mesh": -7.26}, "core's_part_of_a_in_HSE06_MHz": 16.6, "axial_b_MHz": {"HSE06": -21.2, "DD-PBE0": -21.2, "r²SCAN": -20.1, "PBEsol": -17.1, "PBEsol on the mesh": -14.9}, "principal_values_in_HSE06_MHz": [-58.4, 6.09, 4.3], "axis_of_b_in_HSE06": "-0.42 0.32 0.85", "quadrupole_coupling_eQVzz/h_MHz": {"HSE06": -7.03, "DD-PBE0": -7.02, "r²SCAN": -6.99, "PBEsol": -6.34, "PBEsol on the mesh": -6.29}, "η_in_HSE06": 0.63}, {"nucleus": "¹¹⁵In", "count": 1, "caution": "Some of these results are doubtful; see the notes after them.", "place_Å": "-3.13 -2.36 -2.25", "from_the_nearest_atom_with_the_most_spin_Å": 3.87, "neighbours": "5 O at 2.07 to 2.21 Å", "spin_on_each_atom": {"HSE06": 0.004, "DD-PBE0": 0.004, "r²SCAN": 0.005, "PBEsol": 0.008, "PBEsol on the mesh": 0.006}, "spin_in_its_sphere_in_HSE06": {"s": 0.001, "p": 0.001, "d": 0.001}, "isotropic_a_MHz": {"HSE06": 38.8, "DD-PBE0": 39.0, "r²SCAN": 53.7, "PBEsol": 143, "PBEsol on the mesh": 89.0}, "axial_b_MHz": {"HSE06": 2.22, "DD-PBE0": 2.25, "r²SCAN": 2.39, "PBEsol": 2.28, "PBEsol on the mesh": 1.86}, "principal_values_in_HSE06_MHz": [43.2, 36.7, 36.5], "axis_of_b_in_HSE06": "0.67 0.62 0.40", "quadrupole_coupling_eQVzz/h_MHz": {"HSE06": -121, "DD-PBE0": -121, "r²SCAN": -114, "PBEsol": -117, "PBEsol on the mesh": -117}, "η_in_HSE06": 0.61, "notes_on_the_results": {"caution": ["Between the one k-point and the mesh, PBEsol differs by over a third in this shell's largest hyperfine coupling, so every method is rough there."]}}, {"nucleus": "¹⁷O", "count": 1, "place_Å": "-2.39 1.41 1.45", "from_the_nearest_atom_with_the_most_spin_Å": 2.9, "neighbours": "4 In at 2.13 to 2.18 Å", "spin_on_each_atom": {"HSE06": 0.035, "DD-PBE0": 0.035, "r²SCAN": 0.036, "PBEsol": 0.03, "PBEsol on the mesh": 0.03}, "spin_in_its_sphere_in_HSE06": {"s": 0.002, "p": 0.026}, "isotropic_a_MHz": {"HSE06": -13.9, "DD-PBE0": -13.8, "r²SCAN": -15.6, "PBEsol": -19.6, "PBEsol on the mesh": -14.3}, "core's_part_of_a_in_HSE06_MHz": 4.24, "axial_b_MHz": {"HSE06": -5.37, "DD-PBE0": -5.41, "r²SCAN": -5.48, "PBEsol": -3.78, "PBEsol on the mesh": -4.23}, "principal_values_in_HSE06_MHz": [-24.7, -8.67, -8.42], "axis_of_b_in_HSE06": "0.69 0.35 -0.64", "quadrupole_coupling_eQVzz/h_MHz": {"HSE06": -1.25, "DD-PBE0": -1.25, "r²SCAN": -1.21, "PBEsol": -1.26, "PBEsol on the mesh": -1.25}, "η_in_HSE06": 0.83}], "agreement_between_methods": {"about": "Each is against HSE06. The overlap is 1 − Σ|s − s′|/Σ(|s| + |s′|) over all atoms, and is 1 where their spins are the same. The counts and the mean are over the shells above that have a principal value of 5 MHz or more in HSE06, and the mean is of the changes' sizes, in the principal value whose axis lies nearest to that of HSE06's largest. DD-PBE0 has nearly HSE06's share of exact exchange in this host, so their agreement is little test.", "DD-PBE0": {"overlap_of_the_atoms'_spins": 1.0, "shells_with_the_same_sign_of_a": "8 of 8", "same_strongest_shell": true, "mean_change_in_the_largest_principal_value_percent": 1}, "r²SCAN": {"overlap_of_the_atoms'_spins": 0.99, "shells_with_the_same_sign_of_a": "8 of 8", "same_strongest_shell": true, "mean_change_in_the_largest_principal_value_percent": 15}, "PBEsol": {"overlap_of_the_atoms'_spins": 0.78, "shells_with_the_same_sign_of_a": "8 of 8", "same_strongest_shell": true, "mean_change_in_the_largest_principal_value_percent": 55}}, "host_crystal": {"space_group": "Ia-3", "primitive_cell_Å": ["5.0785 5.0785 5.0785", "5.0785 -5.0785 -5.0785", "-5.0785 5.0785 -5.0785"], "supercell_matrix": [[-1, 1, 0], [-1, -1, -2], [-1, -2, -1]], "nearest_image_Å": 14.4}, "run_times": ["a rough start in PBEsol or PBEsol+U, an HSE06 relaxation, and the couplings in HSE06 and then in the three other methods, and in PBEsol on a mesh, in VASP (160 atoms): 19,704 s on 32 vCPUs (AMD EPYC)."]}